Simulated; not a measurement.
{"formula": "Sc2Mo", "space_group": "C2/m", "property": "electric field gradients and quadrupole couplings", "method": {"name": "r²SCAN", "program": "dft", "known_error": "In our tests on 74 crystals, none a known magnet or with a U, 83 quadrupole couplings lay typically 10% from the measured ones, but small ones can be far off, and in four salts with nearly degenerate d orbitals Fe's Mössbauer splittings were mostly 1.6 to 3 times too large."}, "notes": ["The gradients are for atoms at rest. Vzz is the tensor's principal value of largest size. A coupling is the size of eQVzz/h, for the isotope's tabulated quadrupole moment Q (Stone, IAEA, INDC(NDS)-0833, 2021). A site's number counts its element's sites in the structure's order.", "The gradients are those of the magnetic state, whose order, uneven filling of the orbitals or slight distortion can give a site a gradient or an asymmetry that the structure's symmetry forbids. Where it makes a site's atoms differ, the largest is given. An NQR line leaves out the hyperfine field of that order, which would split it.", "The remaining notes are on the crystal's structure and ground state.", "r²SCAN can give a metal moments that are too large, or that the real one lacks, and can choose the wrong order."], "caution": "Some of these results are doubtful; see the notes after them.", "structure": {"cell": {"a": 10.902, "b": 3.335, "c": 7.426, "beta": 110.28}, "sites": [["Sc", "4i", 0.012, 0, 0.2137], ["Sc", "4i", 0.3294, 0, 0.3836], ["Mo", "4i", 0.3135, 0, 0.9424]], "relaxed_in": "r²SCAN", "starting_structure": "a calculated one from the Alexandria database"}, "values": {"sites": {"Sc1": {"Vzz_1e21_V_per_m2": -1.46, "asymmetry": 0.9, "Vzz_axis": "towards a neighbouring Sc", "isotope": "45Sc", "quadrupole_coupling_size_MHz": 7.78, "highest_NQR_line_MHz": 1.52}, "Sc2": {"Vzz_1e21_V_per_m2": -1.42, "asymmetry": 0.92, "Vzz_axis": "at 36° to its shortest bond (to Mo)", "isotope": "45Sc", "quadrupole_coupling_size_MHz": 7.56, "highest_NQR_line_MHz": 1.47}, "Mo": {"Vzz_1e21_V_per_m2": 3.38, "asymmetry": 0.91, "isotope": "95Mo", "quadrupole_coupling_size_MHz": 1.8, "highest_NQR_line_MHz": 0.482}}}, "ground_state": {"method": "r²SCAN", "program": "dft", "energy_above_hull_meV_per_atom": 56, "magnetic_order": "ferromagnetic", "kind_of_order_is_decided_in_this_method": false}, "notes_on_the_results": {"notes": ["At Mo, a coarser mesh of k-points may change the gradient by up to a quarter, or by 0.04 × 10²¹ V/m² where it is small.", "Where the asymmetry is near 1, Vzz's sign and axis say little.", "The remaining notes are on the crystal's structure and ground state.", "Another structure of this formula, one from Alexandria in space group P4/nmm, lies 11 meV per atom below the crystal.", "The magnetic order is undecided, since the lowest states are too close to rank with confidence."]}, "run_times": {"this_property": ["r²SCAN single point with electric field gradients, 2 runs (6 atoms, spin-polarised): 68 s (1,617 k-points) and 80 s (3,240 k-points) on 16 vCPUs (AMD EPYC)."]}}